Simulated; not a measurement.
{"series": "SiI2OCH(CH2N(CH3)2)(CH3)*, on the clean faces of conductors", "what_changes": "the face", "about": "These values are gathered from the members' own records, and the series may have further members that aren't given here. A pair of members is compared in the methods that have both. The methods disagree on it if two put it in opposite orders, each by more than any stated margin, and it's otherwise too close to tell if one is within that margin. Signs are counted likewise. A percentage is null where the mean size is within the margin. Agreement between methods doesn't show that they're right.", "quantities": [{"quantity": "the energy of 5 CH4(g) + NH3(g) + H2O(g) + SiH4(g) + 2 HI(g) → SiI2OCH(CH2N(CH3)2)(CH3)* + 9.5 H2(g), in eV", "methods_and_checks": ["Plane-wave PAW DFT. rev-vdW-DF2 made the structures and vibrations, from starts that learned potentials proposed, and r²SCAN+rVV10, optB88-vdW and RPBE are single points on those structures. optB88-vdW is close kin to rev-vdW-DF2, so their agreement shows little, and RPBE has no dispersion, so it binds large fragments too weakly. A star marks what is adsorbed. Each fragment is alone in its cell on a clean face, where a film that grows is crowded and rough. Energies are electronic, with no zero-point energy unless they say so. Against 9 binding energies of H, O and small molecules on Ru, Rh and Ir, derived from measurements, the mean absolute error was 0.33 eV (29% of the mean size) in rev-vdW-DF2, 0.49 (43%) in r²SCAN+rVV10, 0.33 (29%) in optB88-vdW and 0.29 (25%) in RPBE. In rev-vdW-DF2, all of them were too strong. RPBE's error is mostly that of NH₃ and two alkanes, which it binds too weakly or not at all. In rev-vdW-DF2, 7 differences between them of over 0.2 eV (0.61 on average) were 25% off, and 100% had the right sign. So rev-vdW-DF2 missed our pass mark (0.2 eV and 25%, with differences under 50% off and 85% right in sign). Trends between faces are barely tested. No measured case had a halogen, a precursor or a large ligand, or was on Mo or a compound."], "members": [{"member": "NiSi(010)", "note": "It moves distant atoms of the slab by up to 0.42 Å, so its energy may include a change of the face itself. ", "rev-vdW-DF2": -0.3, "r²SCAN+rVV10": -0.15, "optB88-vdW": -0.39}, {"member": "NiSi(111)", "rev-vdW-DF2": -0.01, "r²SCAN+rVV10": 0.2, "optB88-vdW": -0.18}, {"member": "NiSi₂(111)", "rev-vdW-DF2": 0.46, "r²SCAN+rVV10": 0.79, "optB88-vdW": 0.19}, {"member": "δ-Ni₂Si(100)", "rev-vdW-DF2": -1.3, "r²SCAN+rVV10": -1.18, "optB88-vdW": -1.39}]}]}